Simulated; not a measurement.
{"formula": "BaMnBr4", "space_group": "I4_1/amd", "property": "orbital make-up of the electronic states", "method": {"name": "r²SCAN+U+rVV10 (U = 1.7 eV on Mn), with Löwdin's projections of the states", "program": "our DFT code", "known_error": "In our tests on eleven compounds of Cr to Ni, VASP's U, which acts on other orbitals than our DFT code's, gave the d states 1 to 9 points more of the valence edge, in one made the lowest empty state another band's, and moved the d states' centre up by up to 0.4 eV and the anion's p down by up to 0.6 in the five where those were compared, while another choice of orbitals often changes a share by 10 to 60% of itself."}, "notes": ["Our DFT code projects the states on free atoms' orbitals, made orthogonal by Löwdin's method, and our own script averages over energy, so counts and shares are approximate.", "A shell's centre is the mean energy of the middle 80% of its filled states, over all its element's atoms, and its marks are the means around their 10% and 90% points. Its count includes its share of the bonds, so a formally empty shell has one too.", "Energies are from the valence-band top, and states are counted down to −12 eV, or −17 for Ba 5p and Br 4p. A shell may have gaps between its marks, so its centre is a mean and needn't be a level. Weight in a distant band can pull a mark far out, and the centre too.", "The U lowers the filled states of the shell that it acts on and raises the empty ones, so these figures depend on its size.", "The shares of the highest filled and the lowest empty state are means over any states that are degenerate with them. Those within 0.3 eV can differ, since a flatter band nearby can outweigh that state.", "The rest of the states lies in shells that aren't named, such as most elements' outer s, or in no orbital, as between the atoms. At the lowest empty state it is so large that the named shells are a poor description. Most metals' empty p shells aren't projected on, so their neighbours' counts and shares take in part of that weight.", "The empty d shell of Ba is projected on for the shares, and not for the counts.", "The d shell of Ba is wide enough to take in part of the neighbours' states, so its weight in the filled states can be too high.", "These states are calculated without spin–orbit coupling, which would split Ba 5p and Br 4p.", "The remaining notes are on the crystal's structure and ground state.", "In our tests on five chlorides and bromides, the gap in r²SCAN with a U was up to 1.5 eV too narrow.", "r²SCAN+U+rVV10 can choose the wrong magnetic order, or give one to a crystal that really has none."], "structure": {"origin_choice": 2, "cell": {"a": 10.17, "c": 8.871}, "sites": [["Ba", "4a", 0, 0.75, 0.125], ["Mn", "4b", 0, 0.25, 0.375], ["Br", "16h", 0, 0.0642, 0.1905]], "relaxed_in": "r²SCAN+U+rVV10 (U = 1.7 eV on Mn)", "starting_structure": "a calculated one from the Alexandria database"}, "values": {"filled_shells": {"Ba 5p": {"electrons_per_atom": 6.0, "centre_eV": -11.35, "lower_mark_eV": -11.8, "upper_mark_eV": -11.2}, "Mn 3d": {"electrons_per_atom": 5.2, "centre_eV": -2.65, "lower_mark_eV": -3.5, "upper_mark_eV": -0.4}, "Br 4p": {"electrons_per_atom": 5.7, "centre_eV": -1.3, "lower_mark_eV": -2.9, "upper_mark_eV": -0.3}}, "shares_within_0.3_eV_of_the_valence_band_top_percent": {"Br 4p": 75, "Mn 3d": 21, "Ba 5d": 2, "the rest": 2}, "shares_within_0.3_eV_of_the_conduction_band_bottom_percent": {"Mn 3d": 80, "Ba 5d": 7, "Br 4p": 3, "the rest": 10}, "shares_of_the_highest_filled_state_percent": {"Br 4p": 76, "Mn 3d": 22, "the rest": 2}, "shares_of_the_lowest_empty_state_percent": {"Mn 3d": 32, "Ba 5d": 3, "Br 4p": 3, "the rest": 61}}, "ground_state": {"method": "r²SCAN+U+rVV10", "program": "our DFT code", "energy_above_hull_meV_per_atom": 90, "magnetic_order": "antiferromagnetic"}, "notes_on_the_results": {"notes": ["The highest energy at which Ba 5p holds most of the states is −11.18 eV, and the next band begins 7.55 eV above that."]}, "run_times": {"this_property": ["Our DFT code, r²SCAN+U+rVV10 single point with density of states, 2 runs (12 atoms, 4×4×4 k-mesh, 9×9×9 k-mesh for the density of states, spin-polarised): 1.8 to 2.0 min each on 16 vCPUs (Intel Xeon).", "Of these, the runs added for the analysis of the shells (methods run: r²SCAN+U+rVV10) used 29 vCPU-minutes.", "Of these, the runs added for the analysis of the band edges (methods run: r²SCAN+U+rVV10) used 33 vCPU-minutes.", "A calculation may also rest on runs that weren't added for it."]}}